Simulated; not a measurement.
{"material": "amorphous Ti₀.₇Al₀.₃O₁.₈₅ on GaN", "family": "amorphous insulators on GaN and silicon carbide", "design": {"channel": "GaN", "host": "Ti", "guest": "Al", "share": 0.3, "nitrogen": 0}, "what": "one periodic stack of amorphous Ti₀.₇Al₀.₃O₁.₈₅ and GaN(0001), with two interfaces", "formula": "Al12Ga120Ti28H18N120O83", "method": "Quenched from the melt with the learned potential PET-MAD, and partly relaxed in r²SCAN with the channel's inner planes held. The barriers use this stack's line-up, HSE06 edges for the channel, and dielectric-dependent PBE0 edges for the vibrating glass. The channel is two mirrored halves, whose backs are capped with hydrogen and face each other across a gap.", "check_against_measurements": {"summary": "Barriers for holes were compared with 18 photoemission values from three groups, mostly of simple oxides on GaN. A change of insulator within one group's values was 0.63 eV off, against 1.03 eV for predicting no change, but among the metal oxides alone it was hardly better than predicting no change. Barriers for electrons failed the same check (1.6 eV off, no better than no change), and oxynitrides, the interface's own dipole and the other properties are unchecked.", "properties": {"barrier for holes": {"bar": "missed, with an error in a change of 0.63 eV, where 0.5 was allowed and predicting no change gives 1.03", "least_change_taken_as_resolved": "0.65 eV"}}, "failed": {"barrier for electrons": "an error in a change of 1.63 eV, against a bar of 0.50 and 1.60 for predicting no change"}}, "known_limit": "Against 12 measured cases on GaN and SiC, ten of this method's conduction edges were within about 0.8 eV, as often high as low. MgO's was about 3 eV too low, and that of an oxide of Al and Ti 1.5 eV too high. So a change in the barrier for electrons between insulators was no better than predicting none.", "caveats": ["By our own rule, a cell is partly crystallised if its cations' strongest Bragg peak is over half a perfect crystal's. Glassy ones have 0.15 to 0.4 of it, and some lie between.", "The hybrid's gaps of these glasses can miss those of real films by about 2 eV either way. Silica's is 9.9 eV against a measured 8.9 (Afanas'ev and Stesmans, 2000), and MgO's barriers on GaN are 2.3 eV for holes and 0.1 for electrons, against a measured 1.2 and 2.8 (Supardan and colleagues, 2019)."], "why_null": "On GaN, this method put the conduction edge about 3 eV too low for MgO, and 1.5 eV too high for an oxide of Al and Ti, so it gives no barrier for electrons for insulators like those.", "against_photoemission": "This very pair wasn't compared. In the check's TiO₂ on GaN, the insulator's conduction edge over the channel's valence edge is 0.53 eV above one group's measured value, and the barrier for holes is 0.34 eV above one group's measured value. This design may miss by another amount.", "quench_ps": 13.8, "partly_crystallised": false, "strongest_bragg_peak_of_the_cations": 0.204, "barriers_ev": {"electrons": null, "holes": 1.07}, "r2scan_gap_at_one_k_point_ev": 2.383, "largest_force_left_ev_angstrom": 0.127, "structure_from_learned_potential": {"lattice_angstrom": [[9.567, 5.524, 0.0], [-9.567, 5.524, 0.0], [0.0, 0.0, 46.324]], "sites_fractional": [["Ga", 0.0035, 0.5, 0.6075], ["Ga", 0.1626, 0.8355, 0.604], ["Ga", 0.9978, 0.001, 0.6053], ["Ga", 0.1733, 0.3305, 0.6051], ["Ga", 0.3315, 0.6636, 0.6067], ["Ga", 0.3368, 0.165, 0.6012], ["Ga", 0.4993, 0.4981, 0.6066], ["Ga", 0.6618, 0.8331, 0.6053], ["Ga", 0.4916, 0.9897, 0.6052], ["Ga", 0.667, 0.3334, 0.607], ["Ga", 0.8341, 0.6669, 0.6041], ["Ga", 0.8305, 0.165, 0.6066], ["N", 0.1652, 0.6671, 0.593], ["N", 0.3309, 0.9961, 0.5896], ["N", 0.1661, 0.1612, 0.5903], ["N", 0.3364, 0.5007, 0.5917], ["N", 0.4939, 0.8274, 0.5904], ["N", 0.5048, 0.3366, 0.591], ["N", 0.6649, 0.6657, 0.5925], ["N", 0.8296, 0.9998, 0.5919], ["N", 0.6601, 0.1632, 0.5932], ["N", 0.836, 0.4984, 0.5922], ["N", 0.9953, 0.8333, 0.5906], ["N", 0.0038, 0.3328, 0.5929], ["Ga", 0.1666, 0.6663, 0.5503], ["Ga", 0.3333, 0.999, 0.5485], ["Ga", 0.1659, 0.1657, 0.5489], ["Ga", 0.3342, 0.5005, 0.5498], ["Ga", 0.4988, 0.8323, 0.5493], ["Ga", 0.5018, 0.3349, 0.5493], ["Ga", 0.6659, 0.6665, 0.55], ["Ga", 0.8326, 0.0001, 0.5499], ["Ga", 0.6655, 0.1662, 0.5504], ["Ga", 0.834, 0.4995, 0.55], ["Ga", 0.9995, 0.8338, 0.5491], ["Ga", 0.0006, 0.3334, 0.5504], ["N", 0.0, 0.5, 0.5358], ["N", 0.1667, 0.8333, 0.5358], ["N", 0.0, 0.0, 0.5358], ["N", 0.1667, 0.3333, 0.5358], ["N", 0.3333, 0.6667, 0.5358], ["N", 0.3333, 0.1667, 0.5358], ["N", 0.5, 0.5, 0.5358], ["N", 0.6667, 0.8333, 0.5358], ["N", 0.5, 0.0, 0.5358], ["N", 0.6667, 0.3333, 0.5358], ["N", 0.8333, 0.6667, 0.5358], ["N", 0.8333, 0.1667, 0.5358], ["Ga", 0.0, 0.5, 0.4936], ["Ga", 0.1667, 0.8333, 0.4936], ["Ga", 0.0, 0.0, 0.4936], ["Ga", 0.1667, 0.3333, 0.4936], ["Ga", 0.3333, 0.6667, 0.4936], ["Ga", 0.3333, 0.1667, 0.4936], ["Ga", 0.5, 0.5, 0.4936], ["Ga", 0.6667, 0.8333, 0.4936], ["Ga", 0.5, 0.0, 0.4936], ["Ga", 0.6667, 0.3333, 0.4936], ["Ga", 0.8333, 0.6667, 0.4936], ["Ga", 0.8333, 0.1667, 0.4936], ["N", 0.1667, 0.6667, 0.4797], ["N", 0.3333, 1.0, 0.4797], ["N", 0.1667, 0.1667, 0.4797], ["N", 0.3333, 0.5, 0.4797], ["N", 0.5, 0.8333, 0.4797], ["N", 0.5, 0.3333, 0.4797], ["N", 0.6667, 0.6667, 0.4797], ["N", 0.8333, 1.0, 0.4797], ["N", 0.6667, 0.1667, 0.4797], ["N", 0.8333, 0.5, 0.4797], ["N", 0.0, 0.8333, 0.4797], ["N", 1.0, 0.3333, 0.4797], ["Ga", 0.1667, 0.6667, 0.4375], ["Ga", 0.3333, 1.0, 0.4375], ["Ga", 0.1667, 0.1667, 0.4375], ["Ga", 0.3333, 0.5, 0.4375], ["Ga", 0.5, 0.8333, 0.4375], ["Ga", 0.5, 0.3333, 0.4375], ["Ga", 0.6667, 0.6667, 0.4375], ["Ga", 0.8333, 1.0, 0.4375], ["Ga", 0.6667, 0.1667, 0.4375], ["Ga", 0.8333, 0.5, 0.4375], ["Ga", 0.0, 0.8333, 0.4375], ["Ga", 1.0, 0.3333, 0.4375], ["N", 0.0, 0.5, 0.4237], ["N", 0.1667, 0.8333, 0.4237], ["N", 0.0, 0.0, 0.4237], ["N", 0.1667, 0.3333, 0.4237], ["N", 0.3333, 0.6667, 0.4237], ["N", 0.3333, 0.1667, 0.4237], ["N", 0.5, 0.5, 0.4237], ["N", 0.6667, 0.8333, 0.4237], ["N", 0.5, 0.0, 0.4237], ["N", 0.6667, 0.3333, 0.4237], ["N", 0.8333, 0.6667, 0.4237], ["N", 0.8333, 0.1667, 0.4237], ["Ga", 0.0, 0.5, 0.3814], ["Ga", 0.1667, 0.8333, 0.3814], ["Ga", 0.0, 0.0, 0.3814], ["Ga", 0.1667, 0.3333, 0.3814], ["Ga", 0.3333, 0.6667, 0.3814], ["Ga", 0.3333, 0.1667, 0.3814], ["Ga", 0.5, 0.5, 0.3814], ["Ga", 0.6667, 0.8333, 0.3814], ["Ga", 0.5, 0.0, 0.3814], ["Ga", 0.6667, 0.3333, 0.3814], ["Ga", 0.8333, 0.6667, 0.3814], ["Ga", 0.8333, 0.1667, 0.3814], ["N", 0.1667, 0.6667, 0.3676], ["N", 0.3333, 1.0, 0.3676], ["N", 0.1667, 0.1667, 0.3676], ["N", 0.3333, 0.5, 0.3676], ["N", 0.5, 0.8333, 0.3676], ["N", 0.5, 0.3333, 0.3676], ["N", 0.6667, 0.6667, 0.3676], ["N", 0.8333, 1.0, 0.3676], ["N", 0.6667, 0.1667, 0.3676], ["N", 0.8333, 0.5, 0.3676], ["N", 0.0, 0.8333, 0.3676], ["N", 1.0, 0.3333, 0.3676], ["H", 0.3333, 1.0, 0.3456], ["H", 0.1667, 0.1667, 0.3456], ["H", 0.3333, 0.5, 0.3456], ["H", 0.5, 0.8333, 0.3456], ["H", 0.6667, 0.6667, 0.3456], ["H", 0.6667, 0.1667, 0.3456], ["H", 0.8333, 0.5, 0.3456], ["H", 0.0, 0.8333, 0.3456], ["H", 1.0, 0.3333, 0.3456], ["Ga", 0.995, 0.5016, 0.0019], ["Ga", 0.1672, 0.8392, 0.9977], ["Ga", 0.0031, 0.0045, 0.9989], ["Ga", 0.1613, 0.3355, 1.0], ["Ga", 0.3324, 0.6673, 0.9971], ["Ga", 0.3296, 0.1694, 0.9998], ["Ga", 0.4998, 0.504, 0.0013], ["Ga", 0.6673, 0.8347, 0.0018], ["Ga", 0.4996, 0.0013, 0.0003], ["Ga", 0.6626, 0.3362, 0.0015], ["Ga", 0.8348, 0.6693, 0.0029], ["Ga", 0.8333, 0.1701, 0.0017], ["N", 0.1668, 0.6705, 0.0119], ["N", 0.3347, 0.0037, 0.0132], ["N", 0.1656, 0.1721, 0.0141], ["N", 0.3313, 0.502, 0.0128], ["N", 0.4978, 0.8321, 0.0135], ["N", 0.4959, 0.3359, 0.0145], ["N", 0.6656, 0.6691, 0.0147], ["N", 0.8346, 0.0024, 0.0137], ["N", 0.6653, 0.1695, 0.0139], ["N", 0.8291, 0.5008, 0.0159], ["N", 0.0019, 0.8375, 0.0139], ["N", 0.9963, 0.3355, 0.0154], ["Ga", 0.1675, 0.6681, 0.0551], ["Ga", 0.3334, 0.0005, 0.0556], ["Ga", 0.1667, 0.1675, 0.0559], ["Ga", 0.3327, 0.5004, 0.0555], ["Ga", 0.4991, 0.8326, 0.0558], ["Ga", 0.4991, 0.3333, 0.0563], ["Ga", 0.6664, 0.6667, 0.0568], ["Ga", 0.8344, 0.0004, 0.0561], ["Ga", 0.6665, 0.167, 0.0562], ["Ga", 0.8328, 0.4997, 0.0571], ["Ga", 0.0014, 0.8347, 0.0559], ["Ga", 0.9998, 0.3335, 0.0568], ["N", 0.0, 0.5, 0.0699], ["N", 0.1667, 0.8333, 0.0699], ["N", 0.0, 0.0, 0.0699], ["N", 0.1667, 0.3333, 0.0699], ["N", 0.3333, 0.6667, 0.0699], ["N", 0.3333, 0.1667, 0.0699], ["N", 0.5, 0.5, 0.0699], ["N", 0.6667, 0.8333, 0.0699], ["N", 0.5, 0.0, 0.0699], ["N", 0.6667, 0.3333, 0.0699], ["N", 0.8333, 0.6667, 0.0699], ["N", 0.8333, 0.1667, 0.0699], ["Ga", 0.0, 0.5, 0.1121], ["Ga", 0.1667, 0.8333, 0.1121], ["Ga", 0.0, 0.0, 0.1121], ["Ga", 0.1667, 0.3333, 0.1121], ["Ga", 0.3333, 0.6667, 0.1121], ["Ga", 0.3333, 0.1667, 0.1121], ["Ga", 0.5, 0.5, 0.1121], ["Ga", 0.6667, 0.8333, 0.1121], ["Ga", 0.5, 0.0, 0.1121], ["Ga", 0.6667, 0.3333, 0.1121], ["Ga", 0.8333, 0.6667, 0.1121], ["Ga", 0.8333, 0.1667, 0.1121], ["N", 0.1667, 0.6667, 0.126], ["N", 0.3333, 1.0, 0.126], ["N", 0.1667, 0.1667, 0.126], ["N", 0.3333, 0.5, 0.126], ["N", 0.5, 0.8333, 0.126], ["N", 0.5, 0.3333, 0.126], ["N", 0.6667, 0.6667, 0.126], ["N", 0.8333, 1.0, 0.126], ["N", 0.6667, 0.1667, 0.126], ["N", 0.8333, 0.5, 0.126], ["N", 0.0, 0.8333, 0.126], ["N", 1.0, 0.3333, 0.126], ["Ga", 0.1667, 0.6667, 0.1682], ["Ga", 0.3333, 1.0, 0.1682], ["Ga", 0.1667, 0.1667, 0.1682], ["Ga", 0.3333, 0.5, 0.1682], ["Ga", 0.5, 0.8333, 0.1682], ["Ga", 0.5, 0.3333, 0.1682], ["Ga", 0.6667, 0.6667, 0.1682], ["Ga", 0.8333, 1.0, 0.1682], ["Ga", 0.6667, 0.1667, 0.1682], ["Ga", 0.8333, 0.5, 0.1682], ["Ga", 0.0, 0.8333, 0.1682], ["Ga", 1.0, 0.3333, 0.1682], ["N", 0.0, 0.5, 0.182], ["N", 0.1667, 0.8333, 0.182], ["N", 0.0, 0.0, 0.182], ["N", 0.1667, 0.3333, 0.182], ["N", 0.3333, 0.6667, 0.182], ["N", 0.3333, 0.1667, 0.182], ["N", 0.5, 0.5, 0.182], ["N", 0.6667, 0.8333, 0.182], ["N", 0.5, 0.0, 0.182], ["N", 0.6667, 0.3333, 0.182], ["N", 0.8333, 0.6667, 0.182], ["N", 0.8333, 0.1667, 0.182], ["Ga", 0.0, 0.5, 0.2243], ["Ga", 0.1667, 0.8333, 0.2243], ["Ga", 0.0, 0.0, 0.2243], ["Ga", 0.1667, 0.3333, 0.2243], ["Ga", 0.3333, 0.6667, 0.2243], ["Ga", 0.3333, 0.1667, 0.2243], ["Ga", 0.5, 0.5, 0.2243], ["Ga", 0.6667, 0.8333, 0.2243], ["Ga", 0.5, 0.0, 0.2243], ["Ga", 0.6667, 0.3333, 0.2243], ["Ga", 0.8333, 0.6667, 0.2243], ["Ga", 0.8333, 0.1667, 0.2243], ["N", 0.1667, 0.6667, 0.2381], ["N", 0.3333, 1.0, 0.2381], ["N", 0.1667, 0.1667, 0.2381], ["N", 0.3333, 0.5, 0.2381], ["N", 0.5, 0.8333, 0.2381], ["N", 0.5, 0.3333, 0.2381], ["N", 0.6667, 0.6667, 0.2381], ["N", 0.8333, 1.0, 0.2381], ["N", 0.6667, 0.1667, 0.2381], ["N", 0.8333, 0.5, 0.2381], ["N", 0.0, 0.8333, 0.2381], ["N", 1.0, 0.3333, 0.2381], ["H", 0.3333, 1.0, 0.2601], ["H", 0.1667, 0.1667, 0.2601], ["H", 0.3333, 0.5, 0.2601], ["H", 0.5, 0.8333, 0.2601], ["H", 0.6667, 0.6667, 0.2601], ["H", 0.6667, 0.1667, 0.2601], ["H", 0.8333, 0.5, 0.2601], ["H", 0.0, 0.8333, 0.2601], ["H", 1.0, 0.3333, 0.2601], ["O", 0.4028, 0.316, 0.6959], ["O", 0.0417, 0.0273, 0.9605], ["O", 0.7978, 0.2898, 0.6985], ["O", 0.0784, 0.5282, 0.7104], ["Ti", 0.9727, 0.3378, 0.9418], ["O", 0.6084, 0.83, 0.6426], ["Ti", 0.3334, 0.404, 0.7706], ["Ti", 0.1718, 0.5195, 0.6746], ["O", 0.0808, 0.123, 0.7166], ["O", 0.3041, 0.2367, 0.7503], ["O", 0.2345, 0.0028, 0.7997], ["O", 0.8256, 0.1864, 0.6452], ["O", 0.8383, 0.9297, 0.8684], ["O", 0.327, 0.0142, 0.6942], ["Ti", 0.4223, 0.2245, 0.8829], ["O", 0.115, 0.3556, 0.9626], ["Ti", 0.8789, 0.5664, 0.7867], ["Ti", 0.918, 0.0826, 0.7394], ["O", 0.2515, 0.5077, 0.7608], ["O", 0.0654, 0.3251, 0.678], ["O", 0.3478, 0.3173, 0.8588], ["O", 0.1477, 0.882, 0.642], ["O", 0.1947, 0.1233, 0.6753], ["Al", 0.7421, 0.3088, 0.8843], ["Ti", 0.1579, 0.9992, 0.9376], ["O", 0.9264, 0.4673, 0.8086], ["O", 0.9148, 0.3803, 0.8669], ["Ti", 0.6754, 0.552, 0.8802], ["Al", 0.8473, 0.3377, 0.6609], ["Ti", 0.5997, 0.6193, 0.8137], ["O", 0.1165, 0.6721, 0.8492], ["O", 0.2974, 0.8058, 0.8049], ["O", 0.745, 0.6005, 0.8015], ["Ti", 0.7296, 0.7524, 0.7102], ["O", 0.5153, 0.4635, 0.6467], ["O", 0.3379, 0.1936, 0.9602], ["Ti", 0.4878, 0.8209, 0.6691], ["O", 0.4888, 0.3609, 0.9096], ["O", 0.4873, 0.5157, 0.7414], ["Al", 0.4883, 0.9619, 0.8825], ["Ti", 0.0817, 0.4009, 0.8864], ["O", 0.8294, 0.16, 0.9602], ["O", 0.8696, 0.8467, 0.6888], ["O", 0.7161, 0.3799, 0.6477], ["O", 0.1844, 0.8785, 0.959], ["O", 0.6408, 0.7149, 0.9055], ["O", 0.5212, 0.5146, 0.9594], ["O", 0.0553, 0.7809, 0.6917], ["Al", 0.0266, 0.4961, 0.8388], ["O", 0.2053, 0.9704, 0.7419], ["O", 0.8189, 0.6501, 0.9636], ["O", 0.864, 0.0751, 0.697], ["O", 0.2222, 0.3112, 0.6414], ["Ti", 0.6204, 0.8937, 0.7634], ["O", 0.1011, 0.5212, 0.9163], ["Al", 0.8021, 0.4774, 0.9438], ["O", 0.6165, 0.7819, 0.7983], ["Ti", 0.2076, 0.8349, 0.7107], ["Ti", 0.3412, 0.4767, 0.8539], ["O", 0.3615, 0.9502, 0.8567], ["O", 0.3904, 0.1683, 0.6399], ["O", 0.6871, 0.8361, 0.9601], ["Ti", 0.2552, 0.1308, 0.7144], ["O", 0.0222, 0.8905, 0.9108], ["O", 0.557, 0.8771, 0.8571], ["O", 0.0066, 0.4898, 0.6485], ["Ti", 0.2089, 0.8521, 0.7762], ["O", 0.0931, 0.924, 0.8487], ["O", 0.8406, 0.6758, 0.8665], ["O", 0.4178, 0.9271, 0.6421], ["O", 0.5713, 0.9789, 0.6886], ["O", 0.3026, 0.5153, 0.8911], ["O", 0.467, 0.4638, 0.7978], ["O", 0.5377, 0.9943, 0.9613], ["O", 0.146, 0.4273, 0.8465], ["O", 0.9693, 0.2704, 0.7451], ["O", 0.3072, 0.6257, 0.6463], ["O", 0.9957, 0.0421, 0.77], ["Ti", 0.2043, 0.8527, 0.8379], ["O", 0.3732, 0.8108, 0.9043], ["Al", 0.3183, 0.0002, 0.6561], ["O", 0.8382, 0.674, 0.6447], ["O", 0.6508, 0.9758, 0.9063], ["Al", 0.673, 0.8595, 0.8822], ["Al", 0.7234, 0.1018, 0.7039], ["O", 0.3406, 0.6629, 0.9574], ["Ti", 0.0303, 0.1451, 0.6752], ["O", 0.4658, 0.7742, 0.7446], ["Al", 0.3492, 0.2858, 0.6585], ["Ti", 0.9287, 0.394, 0.729], ["Ti", 0.9553, 0.8635, 0.8745], ["Al", 0.9815, 0.8363, 0.662], ["O", 0.5697, 0.1507, 0.8849], ["O", 0.7206, 0.0626, 0.7415], ["O", 0.2098, 0.2676, 0.7963], ["Ti", 0.6804, 0.6663, 0.9418], ["O", 0.2106, 0.7393, 0.7455], ["O", 0.3939, 0.6284, 0.8262], ["O", 0.3047, 0.5137, 0.7015], ["O", 0.6615, 0.3943, 0.8668], ["O", 0.9758, 0.9928, 0.6449], ["O", 0.7643, 0.861, 0.7432], ["Ti", 0.4735, 0.8171, 0.8197], ["Al", 0.486, 0.3405, 0.9469], ["Ti", 0.4727, 0.5071, 0.7047], ["O", 0.8601, 0.4799, 0.7516], ["O", 0.2909, 0.098, 0.9041], ["Ti", 0.2955, 0.6361, 0.7325], ["O", 0.5566, 0.9602, 0.7919], ["O", 0.0019, 0.254, 0.9084], ["Ti", 0.177, 0.11, 0.7795], ["O", 0.5605, 0.5859, 0.854], ["O", 0.3002, 0.7431, 0.6936], ["O", 0.6754, 0.562, 0.6969], ["O", 0.6418, 0.3535, 0.962], ["O", 0.811, 0.354, 0.9194], ["Al", 0.691, 0.5211, 0.6606], ["O", 0.5604, 0.7149, 0.6943], ["Ti", 0.2971, 0.6458, 0.9201], ["O", 0.7378, 0.5586, 0.9188], ["O", 0.0325, 0.7421, 0.7866], ["O", 0.9405, 0.4723, 0.9637], ["Ti", 0.6784, 0.9942, 0.9449]]}, "structure_after_r2scan": {"lattice_angstrom": [[9.567, 5.524, 0.0], [-9.567, 5.524, 0.0], [0.0, 0.0, 46.324]], "sites_fractional": [["Ga", 0.0023, 0.4929, 0.6079], ["Ga", 0.1647, 0.8328, 0.6034], ["Ga", 0.997, 0.9966, 0.6049], ["Ga", 0.1746, 0.332, 0.6055], ["Ga", 0.3317, 0.6615, 0.6077], ["Ga", 0.3392, 0.1636, 0.6016], ["Ga", 0.5012, 0.4968, 0.6066], ["Ga", 0.662, 0.8307, 0.6064], ["Ga", 0.4948, 0.9891, 0.6052], ["Ga", 0.6684, 0.3305, 0.6072], ["Ga", 0.8348, 0.6639, 0.6035], ["Ga", 0.8291, 0.1601, 0.6059], ["N", 0.1644, 0.6626, 0.5934], ["N", 0.3326, 0.9951, 0.5897], ["N", 0.168, 0.1627, 0.5919], ["N", 0.3381, 0.5001, 0.5917], ["N", 0.4949, 0.8253, 0.591], ["N", 0.5061, 0.3346, 0.5912], ["N", 0.6663, 0.6644, 0.5927], ["N", 0.8295, 0.9953, 0.5917], ["N", 0.6603, 0.162, 0.5923], ["N", 0.8367, 0.4952, 0.5924], ["N", 0.9973, 0.8308, 0.5904], ["N", 0.0037, 0.3281, 0.5926], ["Ga", 0.1665, 0.6654, 0.5504], ["Ga", 0.3338, 0.9991, 0.5485], ["Ga", 0.1662, 0.1664, 0.5495], ["Ga", 0.3346, 0.5009, 0.5499], ["Ga", 0.499, 0.832, 0.5497], ["Ga", 0.5022, 0.3348, 0.5494], ["Ga", 0.6659, 0.6666, 0.5501], ["Ga", 0.8322, 0.9993, 0.5498], ["Ga", 0.6652, 0.1662, 0.5501], ["Ga", 0.8341, 0.4987, 0.55], ["Ga", 0.9996, 0.8333, 0.5489], ["Ga", 0.0006, 0.3327, 0.5503], ["N", 0.0, 0.5, 0.5358], ["N", 0.1667, 0.8333, 0.5358], ["N", 0.0, 0.0, 0.5358], ["N", 0.1667, 0.3333, 0.5358], ["N", 0.3333, 0.6667, 0.5358], ["N", 0.3333, 0.1667, 0.5358], ["N", 0.5, 0.5, 0.5358], ["N", 0.6667, 0.8333, 0.5358], ["N", 0.5, 0.0, 0.5358], ["N", 0.6667, 0.3333, 0.5358], ["N", 0.8333, 0.6667, 0.5358], ["N", 0.8333, 0.1667, 0.5358], ["Ga", 0.0, 0.5, 0.4936], ["Ga", 0.1667, 0.8333, 0.4936], ["Ga", 0.0, 0.0, 0.4936], ["Ga", 0.1667, 0.3333, 0.4936], ["Ga", 0.3333, 0.6667, 0.4936], ["Ga", 0.3333, 0.1667, 0.4936], ["Ga", 0.5, 0.5, 0.4936], ["Ga", 0.6667, 0.8333, 0.4936], ["Ga", 0.5, 0.0, 0.4936], ["Ga", 0.6667, 0.3333, 0.4936], ["Ga", 0.8333, 0.6667, 0.4936], ["Ga", 0.8333, 0.1667, 0.4936], ["N", 0.1667, 0.6667, 0.4797], ["N", 0.3333, 1.0, 0.4797], ["N", 0.1667, 0.1667, 0.4797], ["N", 0.3333, 0.5, 0.4797], ["N", 0.5, 0.8333, 0.4797], ["N", 0.5, 0.3333, 0.4797], ["N", 0.6667, 0.6667, 0.4797], ["N", 0.8333, 1.0, 0.4797], ["N", 0.6667, 0.1667, 0.4797], ["N", 0.8333, 0.5, 0.4797], ["N", 0.0, 0.8333, 0.4797], ["N", 1.0, 0.3333, 0.4797], ["Ga", 0.1667, 0.6667, 0.4375], ["Ga", 0.3333, 1.0, 0.4375], ["Ga", 0.1667, 0.1667, 0.4375], ["Ga", 0.3333, 0.5, 0.4375], ["Ga", 0.5, 0.8333, 0.4375], ["Ga", 0.5, 0.3333, 0.4375], ["Ga", 0.6667, 0.6667, 0.4375], ["Ga", 0.8333, 1.0, 0.4375], ["Ga", 0.6667, 0.1667, 0.4375], ["Ga", 0.8333, 0.5, 0.4375], ["Ga", 0.0, 0.8333, 0.4375], ["Ga", 1.0, 0.3333, 0.4375], ["N", 0.0, 0.5, 0.4237], ["N", 0.1667, 0.8333, 0.4237], ["N", 0.0, 0.0, 0.4237], ["N", 0.1667, 0.3333, 0.4237], ["N", 0.3333, 0.6667, 0.4237], ["N", 0.3333, 0.1667, 0.4237], ["N", 0.5, 0.5, 0.4237], ["N", 0.6667, 0.8333, 0.4237], ["N", 0.5, 0.0, 0.4237], ["N", 0.6667, 0.3333, 0.4237], ["N", 0.8333, 0.6667, 0.4237], ["N", 0.8333, 0.1667, 0.4237], ["Ga", 0.0, 0.5, 0.3814], ["Ga", 0.1667, 0.8333, 0.3814], ["Ga", 0.0, 0.0, 0.3814], ["Ga", 0.1667, 0.3333, 0.3814], ["Ga", 0.3333, 0.6667, 0.3814], ["Ga", 0.3333, 0.1667, 0.3814], ["Ga", 0.5, 0.5, 0.3814], ["Ga", 0.6667, 0.8333, 0.3814], ["Ga", 0.5, 0.0, 0.3814], ["Ga", 0.6667, 0.3333, 0.3814], ["Ga", 0.8333, 0.6667, 0.3814], ["Ga", 0.8333, 0.1667, 0.3814], ["N", 0.1667, 0.6667, 0.3676], ["N", 0.3333, 1.0, 0.3676], ["N", 0.1667, 0.1667, 0.3676], ["N", 0.3333, 0.5, 0.3676], ["N", 0.5, 0.8333, 0.3676], ["N", 0.5, 0.3333, 0.3676], ["N", 0.6667, 0.6667, 0.3676], ["N", 0.8333, 1.0, 0.3676], ["N", 0.6667, 0.1667, 0.3676], ["N", 0.8333, 0.5, 0.3676], ["N", 0.0, 0.8333, 0.3676], ["N", 1.0, 0.3333, 0.3676], ["H", 0.3333, 1.0, 0.3456], ["H", 0.1667, 0.1667, 0.3456], ["H", 0.3333, 0.5, 0.3456], ["H", 0.5, 0.8333, 0.3456], ["H", 0.6667, 0.6667, 0.3456], ["H", 0.6667, 0.1667, 0.3456], ["H", 0.8333, 0.5, 0.3456], ["H", 0.0, 0.8333, 0.3456], ["H", 1.0, 0.3333, 0.3456], ["Ga", 0.9964, 0.5025, 0.0014], ["Ga", 0.1695, 0.8406, 0.9982], ["Ga", 0.0052, 0.0061, 0.9988], ["Ga", 0.1631, 0.3369, 0.9998], ["Ga", 0.3339, 0.668, 0.9964], ["Ga", 0.3317, 0.1708, 0.0001], ["Ga", 0.5018, 0.5057, 0.0011], ["Ga", 0.6688, 0.8351, 0.0016], ["Ga", 0.5014, 0.0022, 0.0005], ["Ga", 0.6647, 0.3374, 0.0015], ["Ga", 0.8363, 0.6704, 0.0026], ["Ga", 0.8354, 0.1718, 0.0018], ["N", 0.1686, 0.671, 0.0117], ["N", 0.3368, 0.0052, 0.0136], ["N", 0.1674, 0.1735, 0.0142], ["N", 0.3332, 0.5034, 0.0127], ["N", 0.499, 0.8323, 0.0133], ["N", 0.4985, 0.3378, 0.0146], ["N", 0.6674, 0.6701, 0.0148], ["N", 0.8362, 0.0035, 0.0136], ["N", 0.6672, 0.1709, 0.014], ["N", 0.8312, 0.5021, 0.0156], ["N", 0.0035, 0.8387, 0.0138], ["N", 0.9984, 0.3373, 0.0153], ["Ga", 0.1677, 0.6679, 0.0549], ["Ga", 0.3337, 0.0007, 0.0557], ["Ga", 0.1668, 0.1678, 0.0559], ["Ga", 0.3329, 0.5006, 0.0553], ["Ga", 0.499, 0.8324, 0.0557], ["Ga", 0.4994, 0.3336, 0.0563], ["Ga", 0.6666, 0.6668, 0.0567], ["Ga", 0.8346, 0.0005, 0.056], ["Ga", 0.6666, 0.1672, 0.0562], ["Ga", 0.8331, 0.4999, 0.0569], ["Ga", 0.0014, 0.8348, 0.0558], ["Ga", 0.0, 0.3338, 0.0567], ["N", 0.0, 0.5, 0.0699], ["N", 0.1667, 0.8333, 0.0699], ["N", 0.0, 0.0, 0.0699], ["N", 0.1667, 0.3333, 0.0699], ["N", 0.3333, 0.6667, 0.0699], ["N", 0.3333, 0.1667, 0.0699], ["N", 0.5, 0.5, 0.0699], ["N", 0.6667, 0.8333, 0.0699], ["N", 0.5, 0.0, 0.0699], ["N", 0.6667, 0.3333, 0.0699], ["N", 0.8333, 0.6667, 0.0699], ["N", 0.8333, 0.1667, 0.0699], ["Ga", 0.0, 0.5, 0.1121], ["Ga", 0.1667, 0.8333, 0.1121], ["Ga", 0.0, 0.0, 0.1121], ["Ga", 0.1667, 0.3333, 0.1121], ["Ga", 0.3333, 0.6667, 0.1121], ["Ga", 0.3333, 0.1667, 0.1121], ["Ga", 0.5, 0.5, 0.1121], ["Ga", 0.6667, 0.8333, 0.1121], ["Ga", 0.5, 0.0, 0.1121], ["Ga", 0.6667, 0.3333, 0.1121], ["Ga", 0.8333, 0.6667, 0.1121], ["Ga", 0.8333, 0.1667, 0.1121], ["N", 0.1667, 0.6667, 0.126], ["N", 0.3333, 1.0, 0.126], ["N", 0.1667, 0.1667, 0.126], ["N", 0.3333, 0.5, 0.126], ["N", 0.5, 0.8333, 0.126], ["N", 0.5, 0.3333, 0.126], ["N", 0.6667, 0.6667, 0.126], ["N", 0.8333, 1.0, 0.126], ["N", 0.6667, 0.1667, 0.126], ["N", 0.8333, 0.5, 0.126], ["N", 0.0, 0.8333, 0.126], ["N", 1.0, 0.3333, 0.126], ["Ga", 0.1667, 0.6667, 0.1682], ["Ga", 0.3333, 1.0, 0.1682], ["Ga", 0.1667, 0.1667, 0.1682], ["Ga", 0.3333, 0.5, 0.1682], ["Ga", 0.5, 0.8333, 0.1682], ["Ga", 0.5, 0.3333, 0.1682], ["Ga", 0.6667, 0.6667, 0.1682], ["Ga", 0.8333, 1.0, 0.1682], ["Ga", 0.6667, 0.1667, 0.1682], ["Ga", 0.8333, 0.5, 0.1682], ["Ga", 0.0, 0.8333, 0.1682], ["Ga", 1.0, 0.3333, 0.1682], ["N", 0.0, 0.5, 0.182], ["N", 0.1667, 0.8333, 0.182], ["N", 0.0, 0.0, 0.182], ["N", 0.1667, 0.3333, 0.182], ["N", 0.3333, 0.6667, 0.182], ["N", 0.3333, 0.1667, 0.182], ["N", 0.5, 0.5, 0.182], ["N", 0.6667, 0.8333, 0.182], ["N", 0.5, 0.0, 0.182], ["N", 0.6667, 0.3333, 0.182], ["N", 0.8333, 0.6667, 0.182], ["N", 0.8333, 0.1667, 0.182], ["Ga", 0.0, 0.5, 0.2243], ["Ga", 0.1667, 0.8333, 0.2243], ["Ga", 0.0, 0.0, 0.2243], ["Ga", 0.1667, 0.3333, 0.2243], ["Ga", 0.3333, 0.6667, 0.2243], ["Ga", 0.3333, 0.1667, 0.2243], ["Ga", 0.5, 0.5, 0.2243], ["Ga", 0.6667, 0.8333, 0.2243], ["Ga", 0.5, 0.0, 0.2243], ["Ga", 0.6667, 0.3333, 0.2243], ["Ga", 0.8333, 0.6667, 0.2243], ["Ga", 0.8333, 0.1667, 0.2243], ["N", 0.1667, 0.6667, 0.2381], ["N", 0.3333, 1.0, 0.2381], ["N", 0.1667, 0.1667, 0.2381], ["N", 0.3333, 0.5, 0.2381], ["N", 0.5, 0.8333, 0.2381], ["N", 0.5, 0.3333, 0.2381], ["N", 0.6667, 0.6667, 0.2381], ["N", 0.8333, 1.0, 0.2381], ["N", 0.6667, 0.1667, 0.2381], ["N", 0.8333, 0.5, 0.2381], ["N", 0.0, 0.8333, 0.2381], ["N", 1.0, 0.3333, 0.2381], ["H", 0.3333, 1.0, 0.2601], ["H", 0.1667, 0.1667, 0.2601], ["H", 0.3333, 0.5, 0.2601], ["H", 0.5, 0.8333, 0.2601], ["H", 0.6667, 0.6667, 0.2601], ["H", 0.6667, 0.1667, 0.2601], ["H", 0.8333, 0.5, 0.2601], ["H", 0.0, 0.8333, 0.2601], ["H", 1.0, 0.3333, 0.2601], ["O", 0.4105, 0.3145, 0.6968], ["O", 0.047, 0.0304, 0.9606], ["O", 0.793, 0.2577, 0.6988], ["O", 0.0866, 0.4893, 0.7055], ["Ti", 0.978, 0.3401, 0.9412], ["O", 0.6117, 0.8216, 0.6442], ["Ti", 0.3162, 0.3845, 0.7706], ["Ti", 0.1729, 0.4599, 0.6696], ["O", 0.0603, 0.0819, 0.7199], ["O", 0.2936, 0.2152, 0.7501], ["O", 0.1957, 0.9682, 0.8], ["O", 0.7966, 0.1578, 0.6437], ["O", 0.8624, 0.9515, 0.873], ["O", 0.3091, 0.0023, 0.694], ["Ti", 0.4242, 0.2302, 0.8836], ["O", 0.1184, 0.3566, 0.9623], ["Ti", 0.8631, 0.5223, 0.783], ["Ti", 0.8998, 0.0453, 0.7426], ["O", 0.2243, 0.4674, 0.757], ["O", 0.0334, 0.2596, 0.6769], ["O", 0.351, 0.3178, 0.8595], ["O", 0.1539, 0.8787, 0.6418], ["O", 0.1917, 0.1373, 0.6765], ["Al", 0.7449, 0.3101, 0.8835], ["Ti", 0.1638, 0.0005, 0.9383], ["O", 0.9322, 0.4429, 0.8052], ["O", 0.9175, 0.3799, 0.8662], ["Ti", 0.6826, 0.5632, 0.8789], ["Al", 0.8363, 0.3101, 0.6609], ["Ti", 0.6017, 0.5843, 0.8107], ["O", 0.099, 0.6659, 0.8457], ["O", 0.2788, 0.7976, 0.8021], ["O", 0.7034, 0.5075, 0.7983], ["Ti", 0.7426, 0.7867, 0.7035], ["O", 0.5197, 0.4601, 0.6464], ["O", 0.3422, 0.1953, 0.9608], ["Ti", 0.4819, 0.8108, 0.6695], ["O", 0.4904, 0.3641, 0.9103], ["O", 0.4781, 0.4896, 0.7447], ["Al", 0.4962, 0.9639, 0.8826], ["Ti", 0.0894, 0.4053, 0.8855], ["O", 0.8351, 0.1643, 0.9606], ["O", 0.9164, 0.8541, 0.6902], ["O", 0.7168, 0.3717, 0.6488], ["O", 0.1927, 0.8827, 0.9597], ["O", 0.6506, 0.7214, 0.9046], ["O", 0.5264, 0.5169, 0.9597], ["O", 0.057, 0.7367, 0.6883], ["Al", 0.0247, 0.4874, 0.8367], ["O", 0.1907, 0.9441, 0.7422], ["O", 0.8215, 0.6511, 0.9633], ["O", 0.8174, 0.0061, 0.6989], ["O", 0.2407, 0.3564, 0.6439], ["Ti", 0.6084, 0.8455, 0.7661], ["O", 0.106, 0.5254, 0.9153], ["Al", 0.8046, 0.4772, 0.943], ["O", 0.6514, 0.741, 0.7924], ["Ti", 0.2014, 0.8151, 0.7102], ["Ti", 0.3446, 0.4779, 0.8505], ["O", 0.3711, 0.9223, 0.8516], ["O", 0.3784, 0.1672, 0.6411], ["O", 0.6906, 0.8363, 0.9603], ["Ti", 0.2468, 0.12, 0.7141], ["O", 0.023, 0.8786, 0.9134], ["O", 0.577, 0.8911, 0.859], ["O", 0.004, 0.4516, 0.6478], ["Ti", 0.1735, 0.818, 0.7737], ["O", 0.1176, 0.9379, 0.8538], ["O", 0.8464, 0.6887, 0.8649], ["O", 0.4236, 0.9293, 0.6422], ["O", 0.5546, 0.9684, 0.69], ["O", 0.3052, 0.5181, 0.8895], ["O", 0.4173, 0.4641, 0.8043], ["O", 0.5421, 0.9961, 0.9619], ["O", 0.1488, 0.4262, 0.845], ["O", 0.953, 0.2328, 0.7441], ["O", 0.3047, 0.6269, 0.6475], ["O", 0.9675, 0.0095, 0.7744], ["Ti", 0.1943, 0.8472, 0.8358], ["O", 0.3761, 0.8155, 0.9043], ["Al", 0.3226, 0.9988, 0.656], ["O", 0.8403, 0.6636, 0.6442], ["O", 0.6587, 0.9849, 0.9077], ["Al", 0.6908, 0.8753, 0.8833], ["Al", 0.705, 0.072, 0.7078], ["O", 0.3426, 0.6603, 0.9566], ["Ti", 0.9972, 0.0833, 0.6783], ["O", 0.4452, 0.7329, 0.749], ["Al", 0.3492, 0.2934, 0.66], ["Ti", 0.9359, 0.3669, 0.7262], ["Ti", 0.967, 0.8708, 0.8769], ["Al", 0.9899, 0.8113, 0.6613], ["O", 0.5669, 0.1511, 0.8832], ["O", 0.703, 0.0218, 0.7449], ["O", 0.1921, 0.2385, 0.7954], ["Ti", 0.6863, 0.6676, 0.9411], ["O", 0.1836, 0.703, 0.7443], ["O", 0.3892, 0.6522, 0.8319], ["O", 0.3092, 0.4945, 0.6989], ["O", 0.6687, 0.4021, 0.8677], ["O", 0.9731, 0.9738, 0.6442], ["O", 0.7586, 0.8281, 0.7408], ["Ti", 0.4475, 0.8293, 0.8261], ["Al", 0.489, 0.3421, 0.9473], ["Ti", 0.4867, 0.5049, 0.7073], ["O", 0.8608, 0.4497, 0.7474], ["O", 0.2929, 0.0973, 0.9045], ["Ti", 0.2833, 0.6135, 0.7298], ["O", 0.5613, 0.9194, 0.7962], ["O", 0.0091, 0.2586, 0.9078], ["Ti", 0.1561, 0.0828, 0.7781], ["O", 0.5648, 0.5823, 0.8513], ["O", 0.314, 0.7446, 0.6978], ["O", 0.6815, 0.5772, 0.6954], ["O", 0.6457, 0.3553, 0.9619], ["O", 0.8122, 0.3527, 0.9188], ["Al", 0.6925, 0.5148, 0.6607], ["O", 0.5502, 0.7103, 0.6957], ["Ti", 0.3025, 0.6471, 0.9189], ["O", 0.7423, 0.5613, 0.9181], ["O", 0.9945, 0.7082, 0.7835], ["O", 0.9444, 0.4744, 0.963], ["Ti", 0.6844, 0.9973, 0.9459]]}, "definitions": "The barrier for holes is the channel's valence edge less the insulator's, and that for electrons is the insulator's conduction edge less the channel's. By our own rule, the glass's valence edge passes over one filled level for every 20 anions, which in oxides usually puts it 0.2 to 0.7 eV under the highest, and with nitrogen can put it further. Its conduction edge passes over up to as many empty levels that are spread over fewer than ten atoms.", "run_times": ["r²SCAN and HSE06 on the channel's crystal (4 atoms): 11 s on 16 vCPUs (Intel Xeon).", "melt, quench and vibrations of the glass with PET-MAD, 6 runs (114 atoms): 1,011 to 3,259 s each on 4 vCPUs (AMD EPYC, Intel Xeon).", "r²SCAN relaxation of the glass in the DFT code, 6 runs (114 atoms): 155 to 1,145 s each on 16 vCPUs (AMD EPYC, Intel Xeon).", "levels of the glass in the DFT code, once with HSE06 and twice with dielectric-dependent PBE0, 6 runs (114 atoms): 428 to 789 s each on 16 vCPUs (AMD EPYC, Intel Xeon).", "melt and quench of the insulator on the channel with PET-MAD, 10 runs (291 atoms): 1,076 to 4,175 s each on 16 vCPUs (AMD EPYC, Intel Xeon).", "r²SCAN relaxation of the stack in the DFT code, 10 runs (381 atoms): 341 to 623 s each on 16 vCPUs (AMD EPYC, Intel Xeon)."]}